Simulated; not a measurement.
{"step": "SiCH3* → CH3* + Si*", "covered_by": "Si*, 20 in the cell, or 12.7 a nm²", "face": "IrSi(011)", "about": "Part of a network of reactions for the thermal atomic layer deposition of IrSi on itself. The slab was cut from the crystal at rev-vdW-DF2's lattice (a = 5.556, b = 3.295, c = 6.265 Å), and is 7.4 Å thick, with its lowest 50% of atoms held and Si outermost. In rev-vdW-DF2 it had the lowest surface energy, by only 1 to 3%, of 38 endings of 9 low-index faces that aren't polar, each in its smallest cell, at chemical potentials midway between those of the film's equilibria with its two neighbouring solids. In rev-vdW-DF2's tests of this slab with Cl, CO and an adatom, a finer k-mesh than the energies' moved an energy of adsorption by up to 0.03 eV (1.6%), and more held layers by 0.07 eV (4.1%), where the percentages are of those energies' mean size.", "method": "Plane-wave PAW DFT in our DFT code. rev-vdW-DF2 made the structures and vibrations, from starts that learned potentials proposed, and r²SCAN+rVV10, optB88-vdW and RPBE are single points on those structures. optB88-vdW is close kin to rev-vdW-DF2, so their agreement shows little. RPBE has no dispersion, so it binds large fragments too weakly, to the slab and to each other. A star marks what is adsorbed. Energies are electronic, with no zero-point energy unless they say so. PET-MAD ran with D3 dispersion. The slab is Ir48Si48, with its lowest 48 atoms held, in a cell of 1.57 nm² by 25 Å, with a dipole correction. Its k-mesh is 2×2 shifted for structures and 2×2 shifted for energies, which are extrapolated from a Gaussian smearing of 0.2 eV. Each energy had a search for lower electronic states. rev-vdW-DF2's also tested for a magnet, and the other methods have spin only where it found one. In a bond or a structure the slab's atoms are marked (s) and the layer's (l), and z is from the slab's highest atom under the layer alone. Atoms count as bonded within 1.22 times the sum of their covalent radii plus 0.1 Å, and hollows of different stacking aren't told apart. Wavenumbers are with the slab held still, so by the reduced mass the stretch of a bond to one of its atoms is too low, by up to about half where that atom is much the lighter. The layer is held still too, so the stretch of a heavy atom's bond to one of its light atoms can be several times too low. The layer serves as the surface. Its atoms stay near their places in the lowest arrangement found in which all touch the slab, and none of the slab's moves by over about 1.8 Å. Each energy is taken against that layer alone. Whatever the equation names is added to the whole layer. Whether such a layer would form, or last at a process's temperature, isn't tested here. Each reactant and product is at its lowest found, in a cell of its own with the whole layer.", "the_layer_alone_in_rev-vdW-DF2": {"copies_by_their_bonds": {"Si to 1 Ir and 1 Si": 9, "Si to 2 Ir and 1 Si": 8, "Si to 1 Si": 3}, "contacts_of_bonding_length_between_copies": {"Si–Si": 27}}, "search": "The learned potential PET-MAD began 18 scans and 40 guesses with the bonds half made, and refined the lowest. DFT tried 3 of its lowest paths, and a lower one may exist. Moves between sites are taken to be faster than the step.", "known_errors": ["Against 15 barriers of small molecules on Ru, Rh, Ir and NiAl, derived from measurements (three are those of functionals that match molecular beams, one of them RPBE), the mean absolute error was 0.41 eV (46% of the mean size) in rev-vdW-DF2, 0.50 (55%) in r²SCAN+rVV10, 0.35 (39%) in optB88-vdW and 0.16 (18%) in RPBE. On average rev-vdW-DF2 put the 7 from the gas 0.56 eV (77%) too low, the 5 splittings on the surface 0.29 eV (31%) too low and the 3 recombinations 0.28 eV (22%) too high. In rev-vdW-DF2, 29 differences between them of over 0.2 eV (0.87 on average) were 58% off, and 86% had the right sign. So rev-vdW-DF2 missed our pass mark (0.2 eV and 25%, with differences under 50% off and 85% right in sign). RPBE met it. Trends between faces are barely tested. No measured case had a halogen, a precursor or a large ligand, or was on Mo or a silicide.", "That check is of clean faces. Among spectators only two values were checked, water's binding among O on Ru and CO's barrier to burning among O on Rh (with 0.44 of a layer, against the measured 0.5), and the mean absolute error was 0.18 eV (20% of the mean size) in rev-vdW-DF2, 0.33 (37%) in r²SCAN+rVV10, 0.18 (21%) in optB88-vdW and 0.27 (30%) in RPBE. These are too few for a pass.", "A lower arrangement may exist. A fragment that is no step's reactant has seldom had such a start.", "Of 161 random states and tops on covered faces, a search twice as long from another seed found one lower by over 0.1 eV for 29 (18%), by 1.12 eV at most, and only a higher one for 25. It found one for 1 of the 2 that had none.", "In 14 random cases with no spin in the narrower cells, VASP's r²SCAN+rVV10 gave the saddles' heights over their two ends within 0.008 eV of this program's on average (1.0% of their mean size), and 0.04 eV at worst."], "outcome": "The top is a saddle that was converged on DFT's forces, with a negative curvature along its mode. DFT relaxations from its two sides gave the structures before and after it. Those could stop at 0.05 eV/Å, so either may be a shelf and no true minimum.", "top_above_the_reactants_eV": {"covered": {"rev-vdW-DF2": 1.58, "r²SCAN+rVV10": 1.9, "optB88-vdW": 1.58, "RPBE": 1.68, "range": "0.32 eV, 19% of their mean size (0.32 eV without RPBE)"}, "clean": {"rev-vdW-DF2": 1.19, "r²SCAN+rVV10": 1.31, "optB88-vdW": 1.18, "RPBE": 1.38}}, "top_above_the_products_eV": {"covered": {"rev-vdW-DF2": 1.83, "r²SCAN+rVV10": 2.12, "optB88-vdW": 1.84, "RPBE": 2.01, "range": "0.29 eV, 15% of their mean size (0.29 eV without RPBE)"}, "clean": {"rev-vdW-DF2": 1.28, "r²SCAN+rVV10": 1.39, "optB88-vdW": 1.27, "RPBE": 1.39}}, "reaction_energy_eV": {"covered": {"rev-vdW-DF2": -0.25, "r²SCAN+rVV10": -0.21, "optB88-vdW": -0.26, "RPBE": -0.34, "range": "0.13 eV, 49% of their mean size (0.05 eV without RPBE)", "signs": "agree"}, "clean": {"rev-vdW-DF2": -0.09, "r²SCAN+rVV10": -0.09, "optB88-vdW": -0.09, "RPBE": -0.01}}, "rise_of_the_top_from_the_clean_face_eV": {"rev-vdW-DF2": 0.91, "r²SCAN+rVV10": 0.95, "optB88-vdW": 0.95, "RPBE": 0.93, "range": "0.04 eV, 4% of their mean size (0.04 eV without RPBE)", "signs": "agree"}, "rates": {"about": "By transition-state theory, at kT/h over the highest in free energy of the top and the two sides, with no tunnelling, diffusion or count of equivalent paths. Where two fragments meet, a constant is per site, and is to be multiplied by both coverages. The adsorbate's atoms vibrate harmonically on a rigid slab, with imaginary modes and those under 50 cm⁻¹ raised to that, which understates the entropy of what is loosely bound. They leave out the layer's own vibrations and the entropy of its arrangements.", "°C": [200, 300, 400], "forward": {"rev-vdW-DF2_zero_point_change_to_the_top_eV": -0.06, "rev-vdW-DF2_prefactor_over_the_top_at_300_°C_per_s": "6.2e+12", "log10_rate_constant_per_s": {"rev-vdW-DF2": [-3.4, -0.5, 1.5], "r²SCAN+rVV10": [-6.9, -3.4, -0.9], "optB88-vdW": [-3.4, -0.5, 1.5], "RPBE": [-4.4, -1.4, 0.8], "range": [3.5, 2.9, 2.4], "range_without_RPBE": [3.5, 2.9, 2.4]}}, "backward": {"rev-vdW-DF2_zero_point_change_to_the_top_eV": -0.06, "rev-vdW-DF2_prefactor_over_the_top_at_300_°C_per_s": "6.9e+12", "log10_rate_constant_per_s": {"rev-vdW-DF2": [-6.1, -2.8, -0.4], "r²SCAN+rVV10": [-9.2, -5.3, -2.6], "optB88-vdW": [-6.2, -2.8, -0.4], "RPBE": [-8.1, -4.4, -1.8], "range": [3.1, 2.5, 2.2], "range_without_RPBE": [3.1, 2.5, 2.2]}}}, "in_rev-vdW-DF2": {"apart": {"SiCH3*": "Si to 3 Si", "CH3*": "C to 1 Si", "Si*": "Si to 4 Si"}, "along_the_path": {"before": {"eV_against_the_top_on_the_structures_mesh": -1.31, "parting_C1–Si5_Å": 1.88, "bonded": "Si to 3 Si"}, "top": {"eV_against_the_top_on_the_structures_mesh": 0.0, "parting_C1–Si5_Å": 2.19, "bonded": "C to 1 Si; Si to 3 Si"}, "after": {"eV_against_the_top_on_the_structures_mesh": -1.17, "parting_C1–Si5_Å": 3.43, "bonded": "C to 1 Si; Si to 1 Ir and 3 Si"}}, "at_the_top": {"bonds_to_the_slab_Å": {"C1–Si(l)": [2.23], "Si5–Si(s)": [2.44], "Si5–Si(l)": [2.45, 2.47]}, "own_bonds_Å": {"C1–H2": 1.1, "C1–H3": 1.1, "C1–H4": 1.11, "C1–Si5": 2.19}, "bader_charge_e": -0.14, "bader_charges_e": {"C1": -0.65, "H2": 0.05, "H3": 0.05, "H4": 0.04, "Si5": 0.36}, "work_function_eV": {"the_layer_alone": 4.72, "with_it": 4.45}, "wavenumbers_cm-1": "226i 107 149 186 225 280 355 600 673 1183 1362 1370 2832 2940 3030", "structure_Å": "C1 0.00 0.00 3.44; H2 0.83 0.69 3.64; H3 -0.15 -0.70 4.28; H4 -0.94 0.59 3.44; Si5 1.01 -1.62 2.36; Si(l) -0.64 -0.14 1.31; Si(s) 1.10 -1.09 -0.02; Si(l) -0.26 -3.68 1.82"}}, "notes": ["The equation's Si* is a further atom on the whole layer, which is often bound more weakly than the layer's own, and its coverage isn't the layer's."], "doubts": ["Some of these results are doubtful; see the notes after them."], "notes_on_the_results": {"doubts": ["SiCH3* moves distant atoms of the slab or the layer by up to 0.62 Å, so its energy may include a change of the face itself.", "Si* moves distant atoms of the slab or the layer by up to 0.85 Å, so its energy may include a change of the face itself."]}, "run_times": ["a search for a fragment's layers with the learned potential PET-MAD (132 atoms): 5,184 s on 16 vCPUs (AMD EPYC).", "anneals by molecular dynamics, and relaxations with a learned potential, and not DFT (116 atoms): 118 s on one shared H100.", "relaxations with a learned potential, and not DFT (116 atoms): 1 s on one shared H100.", "rev-vdW-DF2 relaxation of a slab in our DFT code, 5 runs (116 atoms): 131 to 245 s each on 16 vCPUs (AMD EPYC, Intel Xeon).", "rev-vdW-DF2 single point on a slab in our DFT code, with a search for lower electronic states, 4 runs (116 to 121 atoms): 41 to 630 s each on 16 vCPUs (AMD EPYC, Intel Xeon).", "a search for a fragment's poses with the learned potential PET-MAD (121 atoms): 295 s on 16 vCPUs (AMD EPYC).", "a search for a step's saddles with the learned potential PET-MAD (121 atoms): 2,212 s on 16 vCPUs (Intel Xeon).", "rev-vdW-DF2 search for a saddle and its ends in our DFT code, with the learned potential PET-MAD choosing the steps (121 atoms): 1,552 s on 16 vCPUs (AMD EPYC).", "r²SCAN+rVV10 single point on a slab in our DFT code, with a search for lower electronic states, 2 runs (116 to 121 atoms): 176 to 178 s each on 16 vCPUs (AMD EPYC).", "optB88-vdW single point on a slab in our DFT code, with a search for lower electronic states, 2 runs (116 to 121 atoms): 58 to 152 s each on 16 vCPUs (Intel Xeon).", "RPBE single point on a slab in our DFT code, with a search for lower electronic states, 2 runs (116 to 121 atoms): 34 to 117 s each on 16 vCPUs (AMD EPYC, Intel Xeon).", "rev-vdW-DF2 force constants of an adsorbate by finite differences in our DFT code (121 atoms): 920 s on 16 vCPUs (AMD EPYC)."]}